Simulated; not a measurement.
{"formula": "La2Ti4O11", "space_group": "C2/c", "property": "quasiparticle band gap", "method": {"name": "G₀W₀ from r²SCAN with the DFT code's correction for the incomplete basis and the self-energy's off-diagonal terms, without phonons or spin–orbit coupling, but for the values that name the coupling", "program": "The DFT code, with the basis correction and the off-diagonal terms from", "known_error": "In our tests on 28 compounds of Ti, V or Cr, G₀W₀ from r²SCAN with the basis correction and the self-energy's diagonal alone missed 9 measured band gaps by 0.3 eV on average (by 6% in the median) and by 0.9 at worst, and was too wide in 7 and too narrow in 2. It lay from 0.27 eV below to 2.61 eV above the 19 measured optical gaps, which excitons can lower, and differed from them by 32% in the median. Spin–orbit coupling was included in 24 of those tests."}, "notes": ["For the gap with spin–orbit coupling, each band edge is moved as the coupling moves it in r²SCAN.", "Excitons absorb light below this gap: by some tens of meV in a covalent semiconductor, by up to several tenths of an eV in an oxide, and by 1 to 4 eV where molecular ions or separate groups, such as NO₂⁻ or VO₄³⁻, hold them.", "Coordinates of k are in the reciprocal axes of the conventional cell."], "structure": {"cell": {"a": 13.886, "b": 5.088, "c": 12.91, "beta": 109.36}, "sites": [["La", "8f", 0.1979, 0.0058, 0.0965], ["Ti", "8f", 0.0299, 0.4535, 0.9029], ["Ti", "8f", 0.1071, 0.0488, 0.3114], ["O", "4e", 0, 0.3391, 0.25], ["O", "8f", 0.0428, 0.1478, 0.6696], ["O", "8f", 0.0673, 0.3546, 0.0556], ["O", "8f", 0.1352, 0.2721, 0.438], ["O", "8f", 0.155, 0.2368, 0.9042], ["O", "8f", 0.2161, 0.1476, 0.2808]], "relaxed_in": "r²SCAN", "starting_structure": "a guess, made by putting other elements into another crystal's structure, and relaxing or resizing it with learned potentials"}, "values": {"band_gap_eV": 5.02, "gap_type": "indirect, but nearly direct", "valence_top_at": "zone-boundary point k = (0, 0, 0.5)", "conduction_bottom_at": "zone-boundary point k = (1, 0, 0)", "least_direct_gap_eV": 5.05, "least_direct_gap_at": "zone-boundary point k = (1, 0, 0)", "numerical_error_eV": 0.26, "quasiparticle_weight_at_valence_top": 0.75, "quasiparticle_weight_at_conduction_bottom": 0.74, "gap_between_the_same_states_in_r²SCAN_eV": 3.65, "gap_between_the_same_states_with_bare_exchange_eV": 16.0, "band_gap_with_spin_orbit_eV": 5.02, "least_direct_gap_with_spin_orbit_eV": 5.05}, "ground_state": {"method": "r²SCAN", "program": "dft", "energy_above_hull_meV_per_atom": 0, "band_gap_eV": 3.64, "magnetic_order": "none"}, "notes_on_the_results": {"notes": ["Other k-points, in another valley or along a flat band, lie so near an edge in energy that whether the gap is direct is too close to tell. Taken at face value, the valence band is 0.01 eV lower at Γ than at the zone-boundary point k = (0, 0, 0.5), and the conduction band is 0.02 eV higher at the zone-boundary point k = (0.5, 0.5, 0) than at the zone-boundary point k = (1, 0, 0).", "On 15 k-points, with the screening and the empty bands cut off at 100 eV, G₀W₀'s gap is an unconverged 5.11 eV between the two states that form the edges with the basis correction, but before the bands mix. Extrapolating the mesh, from 9 and 15 points, changes that by +0.01 eV. The DFT code's own correction for the incomplete basis, taken from two further runs on that finer mesh, one without it and one with it and with the program's own choice of bands and screening cutoff, changes it by −0.08 eV. The self-energy's off-diagonal terms, which let the bands mix, are from one more run on that mesh, with more bands, and change the gap by −0.02 eV. An edge lies between the mesh's points, where the correction is interpolated. The numerical error is about ±0.26 eV, mostly from the basis. The basis's share of that error isn't measured for this crystal, but is taken as 40% of the correction, and at least 0.25 eV. That of the mixing is taken as 1% of the gap.", "r²SCAN can mix the empty f levels of La with the d levels, which the off-diagonal terms can undo.", "The weights Z, the gaps between the same states and any remark on the bands' order are for the states before they mix.", "The compact d and f levels of La and Ti converge very slowly with the basis in GW, so where they form a band edge, the gap rests on the DFT code's correction for that basis, and may be off by a few tenths of an eV. Its accuracy isn't established for Ti, where the error may be larger.", "Spin–orbit coupling changes r²SCAN's gap by under 0.02 eV.", "The quasiparticle equation is linearised, but for the off-diagonal terms' effect, which is the difference between its roots with and without them. The weights Z are from the runs without the basis correction.", "The DFT code gives the quasiparticle levels and their correction for the basis, and our own scripts extrapolate them in k-points and interpolate them onto a denser mesh of k-points."]}, "run_times": {"this_property": ["G₀W₀@r²SCAN quasiparticle energies with their ground state, 2 runs (34 atoms, 1,113 bands, 100 eV screening cutoff): 39 s (9 k-points) and 75 s (15 k-points) on 16 vCPUs (AMD EPYC).", "r²SCAN single point with band energies (34 atoms, 30 k-points, bands at 6 k-points): 10 s on 16 vCPUs (AMD EPYC).", "r²SCAN single point with band energies (34 atoms, 30 k-points, bands at 2 k-points): 21 s on 4 vCPUs (AMD EPYC).", "G₀W₀@r²SCAN quasiparticle energies without the basis correction, with their ground state (34 atoms, 15 k-points, 1,113 bands, 100 eV screening cutoff): 3.2 min on 4 vCPUs (Intel Xeon).", "G₀W₀@r²SCAN quasiparticle energies with the basis correction, with their ground state (34 atoms, 15 k-points, 809 bands, 101 eV screening cutoff): 3.6 min on 4 vCPUs (Intel Xeon).", "G₀W₀@r²SCAN quasiparticle energies with the basis correction and off-diagonal terms, with their ground state (34 atoms, 15 k-points, 975 bands, 101 eV screening cutoff): 18 min on 4 vCPUs (Intel Xeon).", "r²SCAN+SOC single point with band energies (34 atoms, 30 k-points, with a search for the band edges over many further k-points): 52 s on 16 vCPUs (AMD EPYC).", "Together these used 2.4 vCPU-hours."]}}